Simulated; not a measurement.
{"formula": "Sb", "space_group": "R-3m", "property": "sound speeds, the Debye temperature, and rough estimates of the thermal conductivity", "method": {"name": "Christoffel's equation for sound, starting from the crystal as relaxed in r²SCAN+D3", "program": "dft", "run_in": "r²SCAN+D3", "by_quantity": ["Debye temperature, longitudinal speed of sound, transverse speed of sound: r²SCAN+D3, from the elastic constants"], "in_general": "The elastic constants, from strained cells in the ground state's own method, give the speeds and the Debye temperature. Cahill's model gives the conductivity of a glass, and Slack's formula a rough one for the crystal, with no scattering calculated and the anharmonicity guessed from Poisson's ratio. In our test on 51 measured crystals, with r²SCAN's elastic constants, Slack's was typically off by a factor of 2.6, either way. The ground state's own program gives the stresses. Our own scripts fit the elastic constants to them, and apply the published formulas."}, "structure": {"cell": {"a": 4.321, "c": 11.317}, "sites": [["Sb", "6c", 0, 0, 0.2333]], "relaxed_in": "r²SCAN+D3", "starting_structure": "a measured one from the Crystallography Open Database"}, "values": {"longitudinal_sound_speed_of_a_polycrystal_in_km/s": 3.45, "shear_sound_speed_of_a_polycrystal_in_km/s": 2.1, "Debye_mean_of_the_sound_speeds_in_km/s": 2.19, "highest_sound_speed_in_any_direction_in_km/s": 4.45, "lowest_sound_speed_in_any_direction_in_km/s": 1.54, "acoustic_impedance_of_a_polycrystal_in_MRayl": 22.9, "Debye_temperature_from_the_elastic_constants_in_K": 209, "least_lattice_thermal_conductivity_at_300_K_by_Cahill's_model_in_W/(m_K)": 0.42, "lattice_thermal_conductivity_at_300_K_by_Slack's_formula_in_W/(m_K)": null}, "notes_on_the_results": {"notes": ["Sound, from the elastic constants by the DFT code's r²SCAN+D3: in a polycrystal 3.45 km/s lengthwise and 2.10 in shear, from a bulk modulus of 39.9 GPa, a shear modulus of 29.3 GPa and a density of 6.63 g/cm³. Its acoustic impedance is 22.9 MRayl.", "The three waves' speeds in km/s are 3.97, 3.08 and 1.54 along a; 2.52, 2.42 and 2.42 along c. Over all directions they range from 1.54 to 4.45.", "Debye temperature: 209 K, from a mean speed of 2.19 km/s, which is over the single crystal's directions and weights the slowest waves most.", "Cahill's model gives 0.42 W/(m K) at 300 K for the conductivity that its lattice would have as a glass, which is roughly the least that it could have.", "In r²SCAN+D3 it is a metal, whose electrons carry and scatter heat, so Slack's estimate is left out."]}, "run_times": {"this_calculation": ["r²SCAN+D3 relaxation in a fixed cell for the elastic constants, 4 runs (2 atoms, 19×19×19 k-mesh): from 36 s (4 steps) to 2.0 min (5 steps) on 16 vCPUs, summing to 5.3 min."]}}